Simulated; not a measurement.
{"formula": "CaO2", "space_group": "I4/mmm", "property": "phonon-limited carrier mobility", "of": {"carriers": "electrons"}, "method": {"name": "An attempt at the iterated Boltzmann equation with all phonons and electron–phonon matrix elements in PBEsol at the structure given, dipoles and quadrupoles included, on bands that our own script fitted to HSE06's, without spin–orbit coupling", "program": "ABINIT 10.8.3, and our DFT code for HSE06's bands", "known_error": "In our tests it found imaginary phonons in several crystals that exist at 300 K, among them halides of silver and thallium, and cubic perovskites."}, "notes": ["The remaining notes are on the crystal's structure and ground state.", "A real form can lie above another if it is made at high pressure or temperature. DFT can also misrank two forms, as r²SCAN puts rutile above anatase, and hcp Co above bcc.", "The gap in r²SCAN is typically 20 to 30% too narrow, by our tests."], "caution": "Some of these results are doubtful; see the notes after them.", "values": {"drift_mobility_300K_cm2_per_V_s": null}, "structure": {"cell": {"a": 3.268, "c": 6.734}, "sites": [["Ca", "2a", 0, 0, 0], ["O", "4e", 0, 0, 0.389]], "relaxed_in": "r²SCAN", "starting_structure": "a calculated one from the Materials Project"}, "ground_state": {"method": "r²SCAN", "program": "our DFT code", "energy_above_hull_meV_per_atom": 80, "magnetic_order": "none"}, "notes_on_the_results": {"notes": ["No value is given, since our fit of PBEsol's bands to HSE06's misses some of HSE06's levels near the edge by too much, and since the crystal has imaginary phonons in PBEsol at this structure, which wasn't relaxed in PBEsol. The crystal may distort, or be held by its atoms' own motion, or PBEsol may be wrong at this structure. The valleys that are named are PBEsol's, so their places and number may be wrong, above all if it inverts the bands.", "The run's numbers follow all the same, and may be far off. Its mobility at 300 K came out at 74 cm²/(V s) as a mean over directions, with 100 in the basal plane and 17 along c. The imaginary phonons, which reach about 21i meV, are left out of the scattering. Real phonons near zero energy scatter too strongly, since nothing here stiffens them as the atoms' own motion would at 300 K.", "Of the electrons, 84% lie in one valley at the zone-boundary point k = (0, 0, 1) in the cell's reciprocal vectors and 16% in two valleys near k = (0, 0, 0.7) in the cell's reciprocal vectors (122 meV further from the gap). The valleys' places and number are PBEsol's.", "Averaged over the electrons at 300 K, their conductivity mass is 0.70 mₑ as a mean over directions and their density-of-states mass, for all the valleys together, 0.82 mₑ. The mobility and that conductivity mass imply that they lose their momentum every 29 fs.", "With PBEsol's gap widened by 2.21 eV to HSE06's, the electronic permittivity is 3.0 as a mean over directions. The highest phonon has 111 meV.", "With a third as many wavevectors for the carriers, the mobility is 4% higher.", "Some of its O atoms are bonded to one another. A carrier can trap itself by changing such a bond's length, which this calculation leaves out, and its mobility would then be far lower.", "The remaining notes are on the crystal's structure and ground state.", "The crystal lies 80 meV per atom above another structure of this formula, one from OQMD in space group C2/c."]}, "run_times": {"this_property": ["ABINIT, PBEsol search for band valleys with its ground state (3 atoms): 1.7 min on 32 vCPUs (AMD EPYC).", "ABINIT, PBEsol DFPT electron–phonon coupling with its ground state and iterative Boltzmann mobilities, completed despite an imaginary phonon (3 atoms, 5×5×5 q-mesh, k-meshes up to 46×46×46 near the band edge): 29 min on 60 vCPUs (AMD EPYC)."]}}